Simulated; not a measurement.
{"formula": "NbMn2", "space_group": "P6_3/mmc", "property": "relaxed structure and ground state", "method": {"name": "SCAN", "program": "VASP 6.6.1", "in_general": "The crystal is relaxed with density functional theory in VASP, a plane-wave PAW code, using SCAN, a meta-GGA functional, with spin. DFT starts from a learned potential's guess (PET-MAD or PET-OMat) where that lies near the starting structure, and from the starting structure too where the guess goes far. A few collinear magnetic orders are tried wherever a moment survives, and the relaxation keeps the starting symmetry unless such an order lowers it. All this is at 0 K, for perfectly ordered crystals, without zero-point energy, spin–orbit coupling, a Hubbard U or long-range dispersion forces. VASP gives the energies, forces and stresses, and our own optimiser moves the atoms and the cell, with the stress corrected for the finite cutoff."}, "caution": "Some of these results are doubtful; see the notes after them.", "values": {"volume_Å3_per_atom": 14.44, "density_g_per_cm3": 7.77, "formation_energy_eV_per_atom": -0.048, "band_gap_eV": 0.0, "magnetic_order": "antiferromagnetic", "net_spin_moment_μB_per_formula_unit": 0.0, "largest_atomic_spin_moment_μB": 2.83}, "structure": {"cell": {"a": 4.998, "c": 8.008}, "sites": [["Nb", "4f", "1/3", "2/3", 0.069], ["Mn", "2a", 0, 0, 0], ["Mn", "6h", 0.8279, 0.6558, 0.25]], "relaxed_in": "SCAN", "starting_structure": "a calculated one from the Materials Project", "before_relaxation": {"space_group": "P6_3/mmc", "cell": {"a": 5.088, "c": 7.937}, "sites": [["Nb", "4f", "1/3", "2/3", 0.0601], ["Mn", "2a", 0, 0, 0], ["Mn", "6h", 0.8302, 0.6604, 0.25]]}}, "notes_on_the_results": {"notes": ["Relaxed NbMn₂: space group P6_3/mmc, 12 atoms in the primitive cell, 14.44 Å³ per atom, 7.77 g/cm³", "Neighbours: Nb has 12 Mn (6 at 2.89, 3 at 2.91 and 3 at 2.94 Å) and 4 Nb (1 at 2.90 and 3 at 3.09 Å). Mn1 has 6 Mn at 2.50 Å and 6 Nb at 2.94 Å [icosahedron]. Mn2 has 6 Mn (2 at 2.42, 2 at 2.50 and 2 at 2.58 Å) and 6 Nb (4 at 2.89 and 2 at 2.91 Å) [icosahedron].", "Formation energy: −0.048 eV per atom, from bcc Nb (space group Im-3m) and antiferromagnetic δ-Mn (space group Im-3m, not its usual form).", "Magnetism: antiferromagnetic, with no net moment. Spins are opposed in 2/3 of the Mn2–Mn2 pairs at 2.42 Å and in all of the Mn1–Mn2 pairs at 2.50 Å. The moments within atomic spheres, whose radii are about 0.4 of each atom's shortest bond and so grow with it, are Mn1 ±2.83, Mn2 ±2.81 μB.", "This is the lowest state found from 31 collinear starts (one more did not converge). On the structure relaxed from parallel spins, rougher runs with fewer k-points give the states these energies in meV per Mn, by the share of pairs that are opposed: this order (2/3 of Mn2–Mn2 at 2.42 Å, all of Mn1–Mn2 at 2.44 Å and none of Mn2–Mn2 at 4.19 Å), −40; 2/3 of Mn2–Mn2 at 2.42 Å, 2/3 of Mn1–Mn2 at 2.44 Å and 2/3 of Mn2–Mn2 at 4.19 Å, −7.6; 2/3 of Mn2–Mn2 at 2.42 Å, 2/3 of Mn1–Mn2 at 2.44 Å and 1/3 of Mn2–Mn2 at 4.19 Å, −0.7; none of Mn2–Mn2 at 2.42 Å, all of Mn1–Mn2 at 2.44 Å and none of Mn2–Mn2 at 4.19 Å, 0. With each relaxed and with the full k-points, this state lies 90 meV per Mn below the state that parallel spins led to. Some spins of a parallel start turned over by themselves, so there is no relaxed parallel state to compare with. The list leaves out further states, from +0.3 up.", "By our own fit to the orders' energies, the Mn2–Mn2 pairs at 2.42 Å favour opposed spins, yet this order has 1/3 of them parallel. So a non-collinear order, which this search leaves out, may be lower.", "This order strains the crystal by up to 1.2% and shifts atoms by up to 0.08 Å, which is averaged out in the structure above.", "Band gap (SCAN): none, so it is a metal. The density of states at the Fermi level, averaged over about 0.1 eV, is 0.81 per eV per atom."], "on_the_method": {"caveats": ["By our own fit to the orders' energies, the Mn2–Mn2 pairs at 2.42 Å favour opposed spins, yet this order has 1/3 of them parallel. So a non-collinear order, which this search leaves out, may be lower."]}}, "run_times": {"this_calculation": ["VASP, SCAN single point, 9 runs (12 atoms, light settings): from 14 min (196 k-points) to 98 min (144 k-points, spin-polarised) on 4 vCPUs, summing to 4.7 h.", "VASP, SCAN single point, 27 runs (spin-polarised): from 8.4 min (12 atoms, 144 k-points, light settings) to 4.9 h (24 atoms, 96 k-points, light settings) on 16 vCPUs, summing to 20 h.", "The learned potential PET-OMat, finite-difference Hessian to precondition DFT's relaxation, 8 runs: from 10 s to 12 s (both of those: 12 atoms) on 4 vCPUs (AMD EPYC), summing to 92 s.", "VASP, SCAN relaxation, 4 runs (12 atoms, spin-polarised): from 40 min (320 k-points, 4 steps) to 4.5 h (196 k-points, 6 steps) on 16 vCPUs (AMD EPYC), summing to 8.5 h.", "VASP, SCAN relaxation, 4 runs (spin-polarised): from 69 min (12 atoms, 144 k-points, 10 steps) to 2.7 h (24 atoms, 60 k-points, 8 steps) on 32 vCPUs, summing to 7.0 h.", "VASP, SCAN single point, with its SCF unconverged, 2 runs (12 atoms, 196 k-points, spin-polarised, light settings): 2.6 to 5.5 h each on 16 vCPUs (AMD EPYC).", "VASP, check of an input that wasn't run, unfinished: 2 s on 16 vCPUs (AMD EPYC).", "VASP, SCAN single point, unfinished (12 atoms, 196 k-points, spin-polarised, light settings): 6.0 h on 4 vCPUs (AMD EPYC).", "VASP, SCAN single point with band energies (24 atoms, 144 k-points, bands at 87 k-points, spin-polarised): 75 min on 32 vCPUs (AMD EPYC).", "Together these used 887 vCPU-hours."]}}